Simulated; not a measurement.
{"formula": "CoPdO2", "space_group": "R-3m", "property": "lattice thermal conductivity", "of": {"temperature_K": 600}, "method": {"name": "the phonons' Boltzmann equation with three-phonon, four-phonon and isotope scattering but none by electrons, and wave-like tunnelling between branches, on forces from r²SCAN+U", "program": "The DFT code, phono3py 4.13 and FourPhonon 1.3, with our own scripts for the force constants", "known_error": "In our test on six metals, against the lattice's part in published calculations that have the electrons' scattering, three came within 15% and three were about 2 to 4 times too high, and four carbides and nitrides that we checked for their high values were 4 to 9 times too high."}, "notes": ["The crystal is taken as perfectly ordered, and any mixing of its elements on one kind of site, as in a solid solution, would usually lower the conductivity, and greatly if their masses differ widely.", "The conductivity is a mean over directions, for the perfect lattice as it is at 0 K, whether or not that survives to this temperature.", "The force constants were fitted to the forces in 108 randomly displaced supercells, without the long-range forces of Born charges, which need a gap.", "The strongest bonds set the cubic forces' share, which says little of a loosely held atom.", "The carriers' medians are weighted by the heat that each mode carries, and that of the free path needn't be the product of the other two. These medians follow whichever modes still carry the heat, so more scattering can raise them.", "Branches are counted from the lowest at each wavevector.", "The phonons' mesh has 3,969 wavevectors, and a listed mode's share of the heat is that of all its equivalent wavevectors together. The modes nearest Γ also stand for the longer waves that the mesh misses, so their shares, and those of the lowest frequencies, depend on the mesh.", "The grains' walls are taken to scatter every phonon.", "The heat capacity and the diffusivity too are the vibrations' alone.", "The supercells' electrons are smeared by 0.2 eV, which weakens any anomaly that comes from the Fermi surface.", "Wavevectors q are in the reciprocal axes of the conventional cell."], "caution": "Some of these results are doubtful; see the notes after them.", "values": {"conductivity_W_per_m_K": 50, "conductivity_by_axis_W_per_m_K": {"a": 50, "b": 50, "c": 49}, "isotopically_pure_conductivity_W_per_m_K": 52, "conductivity_in_100_nm_grains_W_per_m_K": 28, "lattice_thermal_diffusivity_mm2_per_s": 14, "isochoric_heat_capacity_MJ_per_m3_K": 3.64, "heat_carriers": {"median_free_path_nm": 59, "median_speed_km_per_s": 3.8, "median_lifetime_ps": 13, "percent_of_heat_capacity_that_carries_half_the_heat": 2.9}, "frequency_below_which_heat_is_carried_cm-1": {"50%": 128, "90%": 305}, "percent_of_heat_by_frequency_cm-1": {"0 to 50": 14, "50 to 100": 25, "100 to 150": 16, "150 to 200": 14, "200 to 250": 12, "250 to 300": 9, "300 to 350": 5, "350 to 400": 3, "over 400": 3}, "percent_of_heat_by_branch": {"1": 20, "2": 21, "3": 19, "4": 17, "5": 15, "6": 6, "7 to 12": 2}, "modes_that_carry_the_most_heat": [{"branch": 1, "at": "q = (1/21, 0, 0)", "equivalent_wavevectors": 6, "frequency_cm-1": 18, "speed_km_per_s": 2.9, "lifetime_ps": 680, "percent_of_heat": 3.2}, {"branch": 1, "at": "q = (0, 0, 1/3)", "equivalent_wavevectors": 2, "frequency_cm-1": 18, "speed_km_per_s": 3.0, "lifetime_ps": 1200, "percent_of_heat": 2.3}, {"branch": 2, "at": "q = (0, 0, 1/3)", "equivalent_wavevectors": 2, "frequency_cm-1": 18, "speed_km_per_s": 3.0, "lifetime_ps": 1200, "percent_of_heat": 2.3}, {"branch": 3, "at": "q = (1/21, 0, 1/3)", "equivalent_wavevectors": 6, "frequency_cm-1": 62, "speed_km_per_s": 7.5, "lifetime_ps": 61, "percent_of_heat": 1.8}, {"branch": 3, "at": "q = (0, 1/21, 1/3)", "equivalent_wavevectors": 6, "frequency_cm-1": 62, "speed_km_per_s": 7.5, "lifetime_ps": 56, "percent_of_heat": 1.6}, {"branch": 3, "at": "q = (0, 0, 1/3)", "equivalent_wavevectors": 2, "frequency_cm-1": 55, "speed_km_per_s": 8.6, "lifetime_ps": 80, "percent_of_heat": 1.2}, {"branch": 3, "at": "q = (1/21, 1/21, 1/3)", "equivalent_wavevectors": 12, "frequency_cm-1": 80, "speed_km_per_s": 5.9, "lifetime_ps": 36, "percent_of_heat": 1.0}, {"branch": 3, "at": "q = (1/21, 0, 0)", "equivalent_wavevectors": 6, "frequency_cm-1": 42, "speed_km_per_s": 6.2, "lifetime_ps": 42, "percent_of_heat": 0.9}], "heat_capacity_weighted_anharmonic_linewidth_percent_of_frequency": 0.58, "cubic_forces_at_classical_thermal_displacements_percent_of_harmonic": 17, "four_phonon_percent_of_heat_carrying_phonons_scattering": 14, "tunnelling_percent_of_conductivity": 0}, "structure": {"cell": {"a": 2.829, "c": 17.763}, "sites": [["Co", "3a", 0, 0, 0], ["Pd", "3b", 0, 0, 0.5], ["O", "6c", 0, 0, 0.3877]], "relaxed_in": "r²SCAN+U (U = 2.3 eV on Co)", "starting_structure": "a calculated one from the Materials Project"}, "ground_state": {"method": "r²SCAN+U", "program": "dft", "energy_above_hull_meV_per_atom": 0, "magnetic_order": "none"}, "notes_on_the_results": {"notes": ["Its phonons live so long that scattering by electrons, which is left out, may well dominate. So the conductivity may be several times too high, and fall too fast with temperature.", "In r²SCAN+U the crystal has no gap, or one of under 0.1 eV. Heat that electrons carry, which is most of a good metal's, is left out, and so is their scattering of phonons. In our test, InAs, InSb and black phosphorus, whose calculated gaps are under 0.1 eV, came within 13% of their measured conductivities. Cu, TiC and θ-TaN came within 15% of the lattice's part in published calculations that have that scattering, but W was 4 times as high. Al was about 2 to 3.5 times as high as published even without it.", "The conductivity would be 23% higher without four-phonon scattering, and 5% lower in the relaxation-time approximation.", "Our own correction for the longest sound waves, which phono3py's mesh samples poorly, gives 7% of the conductivity.", "A separate calculation of its harmonic spectrum, by frozen waves, found no imaginary mode at its own wavevectors.", "The remaining notes are on the crystal's structure and ground state.", "The crystal comes out as a metal with its U, which suits insulators: a U favours moments, and an order of charges or orbitals that would open a gap can be missed."]}, "run_times": {"this_property": ["Drawing of randomly displaced supercells: 1 s on 4 vCPUs (AMD EPYC).", "r²SCAN+U single point, 92 runs: from 14 s (20 atoms, 80 k-points) to 3.8 min (32 atoms, 140 k-points) on 16 vCPUs, summing to 87 min.", "r²SCAN+U single point, 20 runs: from 30 s (16 atoms, 100 k-points) to 2.9 min (16 atoms, 108 k-points) on 4 vCPUs, summing to 24 min.", "phono3py and FourPhonon, phonon Boltzmann transport with three-phonon scattering and randomly sampled four-phonon processes, after a fit of force constants to given forces (4 atoms, 3,969 three-phonon q-points): 5.5 min on 16 vCPUs (AMD EPYC).", "Together these used 26 vCPU-hours."]}}